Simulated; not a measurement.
{"formula": "NaSmTe2", "space_group": "R-3m", "property": "Seebeck coefficient against doping and temperature", "of": {"carriers": "holes"}, "method": {"name": "Boltzmann equation at a constant relaxation time, on r²SCAN's bands with spin–orbit coupling and without rVV10", "program": "VASP 6.6.1 and BoltzTraP2 26.3.1", "known_error": "In our only tests with gaps over 1 eV in r²SCAN, on three oxides and TiCoSb, whose gaps reach 2.2 eV, it fell short of all 14 measured coefficients, typically by a third."}, "notes": ["The bands are VASP's, with its own PAW files, since our DFT code can't give spin–orbit coupling with the PAW files that we made to hold 4f in the core. So their gap without the coupling can differ from the ground state's.", "BoltzTraP2 interpolated the bands from 302 k-points that symmetry leaves distinct, and misses further points near the edges by about 1 meV.", "Each mass is that of one parabolic band with as many holes and the same conductivity or Seebeck coefficient. Those are of the holes alone, and count the undoped crystal's own among them.", "The values without an axis are for grains of all orientations side by side.", "While one sign of carrier conducts, the coefficient depends on how the relaxation time changes with energy, and not on its length. The second set of values has scattering in proportion to the density of states, which in doped crystals missed measurements by more, nearly always falling short, and sometimes had the wrong sign.", "Doping only moves the Fermi level in the static crystal's bands, which is crude at 10²¹ per cm³. Phonon drag and polarons are left out, and whether the crystal can be so doped or so heated isn't calculated.", "The remaining notes are on the crystal's structure and ground state.", "Sm is calculated as trivalent, with its 4f electrons held in the core, so their moment and levels are left out. Its PAW file is pslibrary's, regenerated with an added f projector that was set by agreement with VASP.", "Sm's empty 4f level may really lie below the conduction band, and narrow the gap.", "The gap in r²SCAN+rVV10 is typically 20 to 30% too narrow, by our tests.", "With spin–orbit coupling a gap in r²SCAN+rVV10 is usually too narrow, so it needn't be nearer the real one than the gap without.", "The ground state's values with spin–orbit coupling are our DFT code's without it, plus the changes that VASP finds in r²SCAN, since our DFT code can't add it with our PAW files that hold 4f electrons in the core."], "caution": "Some of these results are doubtful; see the notes after them.", "structure": {"cell": {"a": 4.469, "c": 22.27}, "sites": [["Na", "3a", 0, 0, 0], ["Sm", "3b", 0, 0, 0.5], ["Te", "6c", 0, 0, 0.2467]], "relaxed_in": "r²SCAN+rVV10", "starting_structure": "a calculated one from the Materials Project"}, "values": {"net_doping_per_cm3": [1e+18, 1e+19, 1e+20, 1e+21], "seebeck_coefficient_microvolt_per_K": {"300 K": [413, 229, 111, 27], "600 K": [551, 357, 187, 54], "900 K": [597, 423, 237, 80]}, "seebeck_coefficient_with_scattering_by_density_of_states_microvolt_per_K": {"300 K": [328, 144, 40, 11], "600 K": [447, 254, 103, 24], "900 K": [513, 329, 155, 37]}, "seebeck_coefficient_by_axis_microvolt_per_K": {"a": {"300 K": [407, 222, 105, 27], "600 K": [543, 349, 182, 55], "900 K": [593, 418, 233, 81]}, "c": {"300 K": [473, 290, 143, 27], "600 K": [598, 401, 211, 53], "900 K": [615, 447, 251, 75]}}, "conductivity_over_relaxation_time_1e18_per_ohm_m_s": {"300 K": [0.061, 0.58, 4.6, 34], "600 K": [0.048, 0.47, 4.3, 33], "900 K": [0.043, 0.42, 4.0, 31]}, "conductivity_over_relaxation_time_by_axis_1e18_per_ohm_m_s": {"a": {"300 K": [0.084, 0.78, 5.7, 40], "600 K": [0.061, 0.6, 5.3, 39], "900 K": [0.053, 0.51, 4.8, 37]}, "c": {"300 K": [0.017, 0.18, 2.3, 22], "600 K": [0.022, 0.22, 2.4, 21], "900 K": [0.023, 0.23, 2.3, 19]}}, "undoped_seebeck_coefficient_microvolt_per_K": {"600 K": -145, "900 K": -136}, "undoped_seebeck_coefficient_with_scattering_by_density_of_states_microvolt_per_K": {"600 K": 303, "900 K": 115}, "undoped_seebeck_coefficient_by_axis_microvolt_per_K": {"a": {"600 K": -84, "900 K": -113}, "c": {"600 K": -386, "900 K": -222}}, "undoped_conductivity_over_relaxation_time_1e18_per_ohm_m_s": {"600 K": 0.00015, "900 K": 0.01}, "undoped_conductivity_over_relaxation_time_by_axis_1e18_per_ohm_m_s": {"a": {"600 K": 0.00017, "900 K": 0.012}, "c": {"600 K": 8.8e-05, "900 K": 0.0063}}, "undoped_carriers_of_each_sign_per_cm3": {"600 K": 1400000000000000.0, "900 K": 1e+17}, "fermi_level_below_the_valence_band_top_eV": {"300 K": [-0.06, 0.01, 0.11, 0.36], "600 K": [-0.19, -0.07, 0.08, 0.35], "900 K": [-0.35, -0.17, 0.03, 0.34]}, "conductivity_mass_in_electron_masses": {"300 K": [0.46, 0.49, 0.62, 0.82], "600 K": [0.59, 0.6, 0.65, 0.85], "900 K": [0.67, 0.67, 0.71, 0.9]}, "seebeck_mass_in_electron_masses": {"300 K": [0.53, 0.57, 0.88, 0.9], "600 K": [0.78, 0.8, 0.92, 0.92], "900 K": [0.89, 0.9, 0.94, 0.93]}, "highest_power_factor_over_relaxation_time_1e10_W_per_m_K2_s": {"300 K": 6.2, "600 K": 17, "900 K": 27}, "doping_at_that_power_factor_per_cm3": {"300 K": 2e+20, "600 K": 2e+20, "900 K": 3e+20}, "seebeck_coefficient_at_that_power_factor_microvolt_per_K": {"300 K": 85, "600 K": 132, "900 K": 153}, "with_a_coefficient_of_at_least_100_microvolt_per_K": {"highest_power_factor_over_relaxation_time_1e10_W_per_m_K2_s": {"300 K": 6.0}, "doping_at_that_power_factor_per_cm3": {"300 K": 1e+20}, "seebeck_coefficient_at_that_power_factor_microvolt_per_K": {"300 K": 101}}, "gap_of_these_bands_eV": 1.11}, "ground_state": {"method": "r²SCAN+rVV10", "program": "our DFT code", "energy_above_hull_meV_per_atom": 0, "magnetic_order_without_4f_moments": "none"}, "notes_on_the_results": {"notes": ["The undoped crystal's own electrons and holes change the coefficient by 10 μV/K or more up to 10¹⁸ per cm³ at 900 K, and the second set's often at heavier doping and lower temperature too. Those values hang on the gap, and on giving electrons and holes the same relaxation time. r²SCAN usually makes a gap too narrow. In our DFT code and without spin–orbit coupling, HSE06 gives these bands a gap of 1.72 eV.", "The bands have a gap of 1.11 eV, against a gap of 1.41 eV without spin–orbit coupling. The 4f electrons of Sm are held in the core. That leaves out their moments, which would scatter the carriers, and their levels, which may lie in the gap and trap them.", "Within 0.3 eV of their top, the valence bands have maxima at Γ (one valley) and at Γ (one valley, 0.09 eV lower).", "The undoped values hang on the gap, and the coefficient above all on the assumption that electrons and holes have the same relaxation time. At 600 and 900 K the two sets disagree even in its sign, so the bands alone don't settle it. At 600 K they hold only for a perfect crystal, since a real one's defects can outnumber so few carriers. At 600 K the coefficient can be tens of μV/K off, since the sums count no state over 18 kT from the Fermi level. At 300 K the gap is too wide for the sums to give them.", "The highest power factor is sought among the dopings of 10¹⁷ to 10²¹ per cm³ that give the coefficient the carriers' own sign, and leave the Fermi level within 0.5 eV of the gap. At 300 K its coefficient is under 100 μV/K in size, so the carriers' own conduction of heat would leave a poor thermoelectric.", "The remaining notes are on the crystal's structure and ground state.", "The ground state's band edges weren't searched for again with spin–orbit coupling, so its gap with that may be too wide."]}, "run_times": {"this_property": ["VASP, r²SCAN single point, 2 runs (4 atoms): 25 s (32 k-points, light settings) and 61 s (196 k-points) on 4 vCPUs (AMD EPYC).", "VASP, r²SCAN single point with band energies (4 atoms, 75 k-points, bands at 78 k-points): 2.1 min on 4 vCPUs (AMD EPYC).", "VASP, r²SCAN+SOC single point with band energies, 3 runs (4 atoms, 75 k-points): from 4.6 min (bands at 42 k-points) to 8.1 min (bands at 158 k-points) on 16 vCPUs (AMD EPYC), summing to 21 min.", "BoltzTraP2, band interpolation and Boltzmann transport (4 atoms, 5 bands, 302 irreducible k-points): 4 s on 4 vCPUs (Intel Xeon).", "BoltzTraP2, band interpolation and search for valleys (4 atoms, 5 bands, 302 irreducible k-points): 3 s on 4 vCPUs (Intel Xeon).", "Together these used 5.7 vCPU-hours."]}}